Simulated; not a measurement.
{"formula": "Co13Rh3", "space_group": "P-6m2", "property": "electric field gradients and quadrupole couplings", "method": {"name": "r²SCAN", "program": "dft", "known_error": "In our tests on 74 crystals, none a known magnet or with a U, 83 quadrupole couplings lay typically 10% from the measured ones, but small ones can be far off, and in four salts with nearly degenerate d orbitals Fe's Mössbauer splittings were mostly 1.6 to 3 times too large."}, "notes": ["The gradients are those of the magnetic state, whose order, uneven filling of the orbitals or slight distortion can give a site a gradient or an asymmetry that the structure's symmetry forbids. An NQR line leaves out the hyperfine field of that order, which would split it.", "The remaining notes are on the crystal's structure and ground state.", "r²SCAN puts the magnetic metals Cr, Fe and Co too low in energy beside many of their compounds, so one that has been made can seem unstable, most of all where that element is among its competing phases.", "r²SCAN can give a metal moments that are too large, or that the real one lacks, and can choose the wrong order."], "caution": "Some of these results are doubtful; see the notes after them.", "values": {"sites": null}, "structure": {"cell": {"a": 5.081, "c": 8.223}, "sites": [["Co", "1a", 0, 0, 0], ["Co", "3j", 0.4961, 0.5039, 0], ["Co", "3k", 0.8405, 0.1595, 0.5], ["Co", "6n", 0.165, 0.835, 0.2452], ["Rh", "1d", "1/3", "2/3", 0.5], ["Rh", "2i", "2/3", "1/3", 0.2528]], "relaxed_in": "r²SCAN", "starting_structure": "a calculated one from the Alexandria database"}, "ground_state": {"method": "r²SCAN", "program": "dft", "energy_above_hull_meV_per_atom": 26, "magnetic_order": "ferromagnetic"}, "notes_on_the_results": {"notes": ["The gradients are for atoms at rest. Vzz is the tensor's principal value of largest size, in 10²¹ V/m², and η its asymmetry. C_Q is the size of eQVzz/h, for ⁵⁹Co, which has spin 7/2 and Q = +420 mb (Stone, IAEA, INDC(NDS)-0833, 2021). A site's number counts its element's sites in the structure's order. None is given as a value, since a gradient at Co didn't settle.", "The gradient at Co1 didn't settle, since its Vzz of about +0.31 changes by 0.12 on a coarser mesh of k-points.", "The gradient at Co2 didn't settle, since its Vzz of about −0.29 changes by 0.08 on a coarser mesh of k-points.", "At Co3, Vzz = +1.81 along c and η = 0.36, so ⁵⁹Co has C_Q = 18.4 MHz and its highest NQR line at 3.90 MHz.", "At Co4, Vzz = −1.30 at 30° to its shortest bond (to Co) and η = 0.83, so ⁵⁹Co has C_Q = 13.2 MHz and its highest NQR line at 2.63 MHz.", "By Löwdin's projections, Co3's d orbitals hold 7.69 electrons, and dxy + dx²−y² − (dxz + dyz)/2 − dz² is +0.05, with z along the axis of Vzz; Co4's d orbitals hold 7.71 electrons, and dxy + dx²−y² − (dxz + dyz)/2 − dz² is −0.06, with z along the axis of Vzz. These counts move charge from anions to cations, so they compare only between sites with like neighbours, and to about 0.03 electron. A positive imbalance makes Vzz more positive, but uneven p orbitals, which aren't counted, often outweigh it.", "Vzz at other sites: Rh1 +2.87, Rh2 −0.89.", "At another element's site that isn't called unsure, a coarser mesh of k-points may change the gradient by up to a quarter, or by 0.04 × 10²¹ V/m² where it is small.", "The remaining notes are on the crystal's structure and ground state.", "The ground state leaves out spin–orbit coupling, which is strong on Rh, and can change or remove the moments, and with them the order and any gap."]}, "run_times": {"this_property": ["r²SCAN single point with electric field gradients, 2 runs (16 atoms, spin-polarised): 2.1 min (600 k-points) and 4.0 min (1,352 k-points) on 16 vCPUs (Intel Xeon).", "r²SCAN single point (16 atoms, 600 k-points, spin-polarised): 1.7 min on 16 vCPUs (Intel Xeon).", "Together these used 2.1 vCPU-hours."]}}